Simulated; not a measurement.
{"formula": "Ca4IrZn3", "space_group": "Pmm2", "property": "Mössbauer parameters", "of": {"nucleus": "193Ir"}, "method": {"name": "r²SCAN", "program": "dft", "known_error": "These runs use's own PAW data, which differ from the ground state's."}, "notes": ["Spin–orbit coupling is left out, which can move the gradients at and beside Ir. In our tests it moved some heavy elements' by next to nothing, and Bi's in Bi₂Se₃ by over half.", "Where the asymmetry is near 1, the signs and Vzz's axis say little."], "values": {"sites": {"Ir": {"isomer_shift_mm_per_s": 1.71, "quadrupole_splitting_mm_per_s": 1.94, "Vzz_1e21_V_per_m2": 11.4, "asymmetry": 0.83, "Vzz_axis": "along a"}}}, "structure": {"cell": {"a": 4.23, "b": 4.296, "c": 11.007}, "sites": [["Ca", "1a", 0, 0, 0], ["Ca", "1b", 0, 0.5, 0.3106], ["Ca", "1c", 0.5, 0, 0.5385], ["Ca", "1d", 0.5, 0.5, 0.8027], ["Ir", "1a", 0, 0, 0.723], ["Zn", "1b", 0, 0.5, 0.6078], ["Zn", "1c", 0.5, 0, 0.2246], ["Zn", "1d", 0.5, 0.5, 0.1015]], "relaxed_in": "r²SCAN", "starting_structure": "a calculated one from the Alexandria database"}, "ground_state": {"method": "r²SCAN", "program": "dft", "energy_above_hull_meV_per_atom": 26, "magnetic_order": "none"}, "notes_on_the_results": {"notes": ["The parameters are for atoms at rest. Velocities are for the γ ray of 73 keV. The splitting has the sign of eQVzz, for the ground level's tabulated quadrupole moment Q of +751 mb (Stone, IAEA, INDC(NDS)-0833, 2021).", "By Löwdin's projections in the DFT code, Ir's d orbitals hold 8.51 electrons, and dxy + dx²−y² − (dxz + dyz)/2 − dz² is −0.04, with z along the axis of Vzz. These counts move charge from anions to cations, so they compare only between sites with like neighbours, and to about 0.03 electron. A positive imbalance makes Vzz more positive, but uneven p orbitals, which aren't counted, often outweigh it.", "The isomer shift is against Ir metal, from the density at the nucleus by a straight line that is fitted to the measured shifts of 7 sites. So few sites make the known error itself unsure, and five of them are complex ions, which we calculated in salts of our own choice."]}, "run_times": {"this_property": ["r²SCAN single point with electric field gradients (8 atoms, 1,960 k-points): 96 s on 4 vCPUs (Intel Xeon).", "r²SCAN single point with electric field gradients on a coarser k-mesh as a check (8 atoms, 968 k-points): 52 s on 4 vCPUs (Intel Xeon).", "r²SCAN single point (8 atoms, 432 k-points): 47 s on 4 vCPUs (AMD EPYC).", "Together these used 13 vCPU-minutes."]}}